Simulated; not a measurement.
{"formula": "Pt6B", "space_group": "Fddd", "property": "optical response and colour of a metal", "method": {"name": "r²SCAN", "program": "dft", "known_error": "In our tests on 21 metals, its reflectance near 633 nm missed the measured one by 4 percentage points in the median, but by 19 to 28 in copper, TiN and AuAl₂, and in an earlier test by 38 in VN."}, "notes": ["The spectrum is that of independent particles, without local fields or spin–orbit coupling. The free electrons' damping isn't calculated, but taken as 0.1 eV. The transitions between bands are smeared by 0.1 eV, and their lifetimes, which would smooth peaks and dips, are left out.", "A reflectance is a flat surface's at normal incidence, and the colour is that of its mirror reflection in daylight. They and ε are means over polarisations. The film is free-standing and has that mean ε, and the sunlight is AM1.5G. The sphere is far smaller than the wavelength, and a value for a range is a mean over photon energy.", "The lowest plasmon is taken as the first energy at which ε₁ rises through zero with an ε₂ under 2, or under 5 if that zero is sharp."], "caution": "The crystal's structure or ground state is in some doubt; see the notes after the results.", "structure": {"origin_choice": 2, "cell": {"a": 5.541, "b": 7.47, "c": 19.519}, "sites": [["Pt", "16f", 0.125, 0.3977, 0.125], ["Pt", "32h", 0.1267, 0.376, 0.9609], ["B", "8a", 0.125, 0.125, 0.125]], "relaxed_in": "r²SCAN", "starting_structure": "a guess, made by putting other elements into another crystal's structure, and relaxing or resizing it with learned potentials"}, "values": {"unscreened_plasma_energy_of_free_electrons_eV": 5.64, "least_unscreened_plasma_energy_over_polarisations_eV": 5.26, "polarisation_of_plasmon_and_onset": "along a", "lowest_plasmon_eV": null, "interband_onset_eV": null, "reflectance_percent": {"450 nm": 57, "550 nm": 64, "633 nm": 68, "650 nm": 69}, "permittivity_at_633_nm": {"ε1": -13, "ε2": 18}, "interband_ε2": {"0.5 eV": 111, "0.75 eV": 56, "1 eV": 37, "1.25 eV": 27, "1.5 eV": 22, "2 eV": 17, "3 eV": 10, "5 eV": 7.2}, "plasmonic_quality_−ε1/ε2_at_633_nm": 0.71, "colour_CIELAB": {"L*": 84, "a*": 1, "b*": 7, "C*": 7}, "sunlight_absorbed_by_an_opaque_piece_percent": 28, "daylight_through_a_10_nm_film_percent": 26, "width_of_hyperbolic_range_eV": 0.0, "absorption_of_a_small_sphere_in_water_um2_per_um3": {"400 to 700 nm": 19, "700 to 1350 nm": 3.2}, "mean_interband_ε2_from_800_to_2500_nm": 44}, "ground_state": {"method": "r²SCAN", "program": "dft", "energy_above_hull_meV_per_atom": 28, "magnetic_order": "none"}, "notes_on_the_results": {"notes": ["The free electrons' plasma energy is 5.64 eV (6.1 along a, 5.5 along b and 5.3 along c). The plasmon is given for light polarised along a, where the crystal conducts best. That polarisation's ε₁ first rises through zero at 4.21 eV, but with an ε₂ of 7.1 that is too damped to count as a plasmon. That polarisation has no plasmon up to 24 eV.", "For light polarised along a, the ε₂ of the transitions between bands is already over 1 at 0.3 eV, the lowest energy that is looked at, so no onset is given.", "At 633 nm, depending on the polarisation, it reflects 69% along a, 69% along b and 67% along c, a contrast of 3 points by the unrounded values.", "The absorption of a small sphere of it in water has no strong, clear peak between 0.5 and 5 eV, but rises to 60 μm² per μm³ by 5 eV. The sphere's plasmon needs ε₁ near −3.5 and a small ε₂.", "From 4.22 eV to 5.71 eV, ε₁ is negative for one polarisation and positive for another, and that is the widest of several such stretches. But to count as hyperbolic it has to be larger in size than ε₂ in both, and no such range is 0.05 eV wide. Within that stretch it comes nearest at 4.52 eV, where ε is 1.1 + 7.5i along a, −1.3 + 8.2i along b and −0.21 + 8.1i along c.", "The remaining notes are on the crystal's structure and ground state.", "The crystal's relaxation moved far from the starting structure.", "Another structure of this formula, one from our own calculations in space group Cc, lies 20 meV per atom below the crystal."]}, "run_times": {"this_property": ["r²SCAN single point with independent-particle optics (14 atoms, 297 k-points, 236 bands, k·p interpolation between the k-points): 6.4 min on 4 vCPUs (AMD EPYC)."]}}